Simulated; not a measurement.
{"property": "XPS core-level shifts at a defect", "host": "wurtzite AlN", "formula": "AlN", "space_group": "P6_3mc", "defect": "Sc on a site of Al next to Si on a site of Al", "symbol": "Sc_Al–Si_Al(-1)", "charge": -1, "series": ["Core-level shifts of Si in wurtzite AlN", "Core-level shifts of Sc in wurtzite AlN", "Core-level shifts of the host's atoms around a guest on a site of Al next to Si on a site of Al in wurtzite AlN"], "method": "Every value is calculated by DFT, and not measured, in the plane-wave PAW program VASP 6.6.1. The cell has 160 sites, on a lattice from r²SCAN in our DFT code, with one mean-value k-point, a cutoff of 410 eV and the PAW files Al_GW, N, Sc_sv and Si_GW. The start is the lowest state of this charge in an earlier search of many sites, shapes and spins, in r²SCAN and HSE06. Its relaxation is in the meta-GGA r²SCAN, as a closed shell. That state's bonds, charges and core levels are used to choose at most three atoms, within 5.5 Å of the defect. On that structure, r²SCAN, the screened hybrid HSE06 and the GGA PBEsol give each one's binding energy as the difference of two total energies (ΔSCF), without and with a whole core hole. Its electron leaves the cell, the valence electrons relax, and the atoms and the other core electrons are held. The hole has no spin, and there is no spin–orbit coupling. Such an energy holds a constant of the PAW file, so only its shift is given, from a reference in the same supercell. Our own code aligns each cell with the perfect one by its far atoms' core levels, and takes out the potential of a charged defect's images, as Kumagai and Oba's point charges (Phys. Rev. B 89, 195205) in the crystal's calculated static permittivity. Bader charges are from critic2, with the smooth valence density summed in the whole density's basins, so they can differ from all-electron ones. The warm-ups start from neutral atoms' density, which in a charged cell draws a harmless warning from VASP's mixer (BRMIX).", "definitions": "A positive shift is to a higher binding energy. It's that between two peaks of one sample, with one Fermi level, in the limit of few defects. A defect that moves the Fermi level also moves all the peaks together, which isn't counted. A charged defect's own potential is counted, with no screening by free carriers or by a nearby defect of the other sign. The initial-state part is from the Kohn–Sham core level in the ground state, and the screening part is the rest, which is negative where the electrons screen the hole better than at the reference. The final state is the one that an SCF with a closed shell reached, and there are no satellites, widths or intensities. Few atoms lie beside a dilute defect, so a shift doesn't show that its peak could be seen. A small v is a vacancy.", "lab_check": "This method missed its lab check, whose mark was a mean miss of 25%. On 36 shifts of a host's atom with one or two known bonds changed, r²SCAN's mean miss was 0.63 eV, or 56% of the measured shifts' mean size (59% in HSE06 and 52% in PBEsol). Of the 34 that were measured at 0.3 eV or more, it gave 33 the right sign and 1 almost no shift, but it gave the smaller shift of Si–H in silicon the wrong sign. All are lines of O, C, Si, Ge or As, so no metal's line was checked, and none was measured at a lone defect in a bulk crystal. They are of the same bond at a surface, at an interface or in a film, where its strain, screening and charge differ. Our shift was too large in 13 of the 14 where our defect was charged (mostly O–H), and too small in 15 of the 22 where it was neutral. On 6 shifts between two forms of a guest, mostly in heavily doped or implanted samples, r²SCAN's mean miss was 2.55 eV (89%), with every sign right. Most of that miss is from two shifts in SiO₂ between forms of opposite charge, which it made about 2.5 times too large.", "known_error": "In our tests in r²SCAN, a cell about twice as large moved 35 shifts at 16 charged defects by a mean 0.02 eV (1.5% of their mean size) and at most 0.08, and 12 shifts at 6 neutral ones by a mean 0.04 eV (6%) and at most 0.15, at a deep defect in silicon. A cutoff of 600 eV with harder PAW files for the light elements moved 20 shifts by a mean 0.01 eV (0.7%). Like atoms' core levels in the perfect cells differ by up to 0.04 eV, and mostly by under 0.01, so a shift of under 0.1 eV means little. Searching 61 defects again, with three times the random moves, found a lower state at 7 of their 183 stable charges (4%).", "notes": ["In our tests on a few gas molecules, the frozen core of this PAW file for Si made Si 2p shifts about 10% larger than all-electron ΔSCF's in PySCF with bonds to F or Cl, and about 20% with bonds to O."], "lines": [{"line": "Si 2p", "atom": "Si1", "which": "the defect's own Si", "neighbours_in_r²SCAN": "3 N at 1.78 to 1.83 Å, 1 Al at 2.56 Å and 1 Sc at 2.59 Å", "Bader_charge_in_r²SCAN_e": 1.84, "against": "the line of Si_Al(+1) in the same crystal", "shift_eV": {"r²SCAN": -2.65, "HSE06": -2.59, "PBEsol": -2.47}, "agreement_between_methods": "The three methods agree on the sign. They span 0.18 eV, or 7% of their mean size.", "parts_in_r²SCAN_eV": {"initial_state": -2.15, "screening": -0.5}, "alignment_and_images_included_in_r²SCAN_eV": -0.8, "reference_sites_in_r²SCAN": [{"neighbours": "4 N at 1.78 Å", "Bader_charge_e": 3.02}]}, {"line": "Sc 2p", "atom": "Sc2", "which": "the defect's own Sc", "neighbours_in_r²SCAN": "4 N at 2.05 to 2.16 Å and 1 Si at 2.59 Å", "Bader_charge_in_r²SCAN_e": 1.73, "against": "the line of Sc_Al(0) in the same crystal", "shift_eV": {"r²SCAN": -1.69, "HSE06": -1.86, "PBEsol": -1.53}, "agreement_between_methods": "The three methods agree on the sign. They span 0.33 eV, or 19% of their mean size.", "parts_in_r²SCAN_eV": {"initial_state": -1.25, "screening": -0.44}, "alignment_and_images_included_in_r²SCAN_eV": -0.39, "reference_sites_in_r²SCAN": [{"neighbours": "4 N at 2.04 to 2.08 Å", "Bader_charge_e": 1.85}]}, {"line": "N 1s", "atom": "N3", "which": "the N whose bonds the defect changes most, or one of several such, which is on or near a site of its own, 1.8 Å from the nearest part of the defect", "neighbours_in_r²SCAN": "1 Si at 1.78 Å, 2 Al at 1.84 to 1.85 Å and 1 Sc at 2.14 Å", "Bader_charge_in_r²SCAN_e": -2.28, "against": "the line of N in the perfect crystal", "shift_eV": {"r²SCAN": -0.93, "HSE06": -0.92, "PBEsol": -0.85}, "agreement_between_methods": "The three methods agree on the sign. They span 0.08 eV, or 9% of their mean size.", "parts_in_r²SCAN_eV": {"initial_state": -0.65, "screening": -0.28}, "alignment_and_images_included_in_r²SCAN_eV": -0.37, "reference_sites_in_r²SCAN": [{"neighbours": "4 Al at 1.89 to 1.90 Å", "Bader_charge_e": -2.4}]}], "structure_in_r²SCAN": {"shape": "One Si lies 0.50 Å from a 4-fold site of Al, with 3 N at 1.78 to 1.83 Å, 1 Al at 2.56 Å and 1 Sc at 2.59 Å. One Sc lies on a 4-fold site of Al, with 4 N at 2.05 to 2.16 Å and 1 Si at 2.59 Å. Those two atoms are 2.59 Å apart.", "largest_force_eV_per_Å": 0.02, "triplet_above_the_closed_shell_at_this_structure_and_k_point_eV": 1.61, "nearest_and_most_shifted_atoms": {"columns": "atom, x, y and z (Å from the defect's middle), Bader charge (e), and initial-state shift (eV; Al 2p, N 1s, Sc 2p and Si 2p) from its own site in the perfect crystal, or for one of the defect's own atoms from its reference", "rows": ["Si1 -0.577 1.160 0.078 +1.84 -2.15", "Sc2 0.577 -1.160 -0.077 +1.73 -1.25", "N3 -1.236 -0.262 -0.771 -2.28 -0.65", "N4 0.487 2.397 -0.717 -2.39 -0.32", "N5 -1.006 1.427 1.838 -2.39 -0.01", "N6 2.329 -0.350 -0.763 -2.27 -1.10", "N7 0.573 -1.317 2.031 -2.29 -0.75", "N8 0.553 -3.229 -0.694 -2.31 -0.93", "N9 -2.510 2.295 -0.605 -2.30 -0.91", "Al10 1.979 1.331 -0.012 +2.38 -0.64", "Al11 -0.980 -0.389 2.468 +2.39 -0.29", "Al12 0.575 2.303 2.455 +2.40 -0.26", "N13 0.550 -1.278 -3.105 -2.40 -0.15", "Al14 2.155 -0.376 -2.596 +2.40 -0.52", "Al15 2.123 -0.380 2.481 +2.40 -0.45", "Al16 -1.050 -0.358 -2.612 +2.40 -0.46", "Al17 3.722 -1.297 -0.069 +2.40 -0.64", "Al18 -2.538 4.068 -0.065 +2.39 -0.60"]}, "references": {"Sc_Al(0)": "One Sc lies on a 4-fold site of Al, with 4 N at 2.04 to 2.08 Å.", "Si_Al(+1)": "One Si lies on a 4-fold site of Al, with 4 N at 1.78 Å."}, "primitive_cell_Å": ["3.1071 0.0000 0.0000", "-1.5536 2.6908 0.0000", "0.0000 0.0000 4.9789"], "supercell_matrix": [[-4, 0, 0], [1, -2, 2], [2, 5, 0]], "nearest_image_Å": 12.4}, "run_times": ["r²SCAN relaxation in VASP, with core levels and a triplet's single point, 3 runs (160 atoms): 323 to 510 s each on 16 vCPUs (AMD EPYC).", "r²SCAN relaxation of the perfect cell in VASP, with core levels (160 atoms): 205 s on 16 vCPUs (AMD EPYC).", "r²SCAN single point in VASP, and its Bader charges in critic2, 4 runs (160 atoms): 228 to 276 s each on 16 vCPUs (AMD EPYC, Intel Xeon).", "r²SCAN single points without a core hole and with each, in VASP, from a semilocal warm-up, 4 runs (160 atoms): 305 to 920 s each on 16 vCPUs (AMD EPYC, Intel Xeon).", "HSE06 single point without a core hole, in VASP, from a semilocal warm-up, 4 runs (160 atoms): 424 to 629 s each on 16 vCPUs (AMD EPYC, Intel Xeon).", "HSE06 single point with a core hole, in VASP, from a semilocal warm-up, 6 runs (160 atoms): 400 to 920 s each on 16 vCPUs (AMD EPYC, Intel Xeon).", "PBEsol single points without a core hole and with each, in VASP, from a semilocal warm-up, 4 runs (160 atoms): 100 to 556 s each on 16 vCPUs (AMD EPYC, Intel Xeon).", "PBEsol single point without a core hole, in VASP, from a semilocal warm-up (160 atoms): 59 s on 16 vCPUs (Intel Xeon)."]}